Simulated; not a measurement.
{"series": "the core lines of monoclinic HfO₂(001) between electrodes, by the electrode", "what_changes": "the electrode, and with it the interfaces' bonds and dipoles", "about": "These values are gathered from the members' own records, and the series may have further members that aren't given here. A pair of members is compared in the methods that have both. The methods disagree on it if two put it in opposite orders, each by more than any stated margin, and it's otherwise too close to tell if one is within that margin. Signs are counted likewise. A percentage is null where the mean size is within the margin. Agreement between methods doesn't show that they're right.", "quantities": [{"quantity": "the mean O 1s binding energy from the Fermi level, in eV", "methods_and_checks": ["XPS binding energies by ΔSCF in VASP 6.6.1, with plane waves to 420 eV and PAW potentials, in the meta-GGA r²SCAN, the meta-GGA LAK and the GGA PBEsol, each self-consistent. A binding energy is the total energy with one core electron taken from one atom, less the ground state's, with the atoms held. The valence electrons relax about the hole. The hole is spherical and has no spin, and the other core electrons are frozen, so there are no multiplets, spin–orbit splittings, satellites or widths. The structures were relaxed beforehand in our DFT code's r²SCAN. The runs have the one k-point (¼, ¼, 0), 0.2 eV of Gaussian smearing and no spin. The electron goes to the Fermi level, so the cell stays neutral. The hole's periodic images are removed by this study's own model of a Gaussian charge between grounded plates, with the oxide's calculated optical permittivity. The metal's electrons screen the hole, partly on its own atom, whose gain is counted in the bands within about 1 eV of the Fermi level. Holes are made only in the metal and within about 5.5 Å of it, since in so small a cell a further one and its images can pull the oxide's conduction band down to the Fermi level. Each binding energy is calculated as a difference from the same line in a gas, and put on an absolute scale by the measured O 1s at 539.9 eV in H₂O (as given in Huang, J. Chem. Theory Comput., 20, 7990, 2024). A shift uses no measured value. Against measurements, this study's HSE06 values (r²SCAN's at metals) were off on average by 0.32 eV (28.4%) in 55 shifts of atoms at interfaces or defects (with the right sign in 50 of the 51 of 0.3 eV or more), 0.33 eV (12.1%) in 16 shifts between layers (with the right sign in 16 of the 16 of 0.3 eV or more) and 0.42 eV (42% of a typical shift of 1 eV) in 38 lines counted from another element's or from a metal's Fermi level. Our marks are 25% with nine right signs in ten for each of the first two groups, and 0.5 eV for the third. By those, the first misses. Without GeO₂'s values, whose miss led us to change Ge's PAW file, the first group was 0.29 eV (26.6%) off, and the first misses. 49 more measured values have no calculated one. A measured peak's assignment to a bonding is itself often inferred, and some were measured on another shell, as Ga's and Ge's 3d. Of the shifts in the first two groups, O's 12 were 0.50 eV (32.1%) off. As a test of the frozen core, HSE06's shifts between gas molecules were set against all-electron ΔSCF in PySCF: O 1s was, on average over 15 shifts, 0.02 eV (1%) off. Each value is a layer's mean, in one small model, and atoms of one bonding differ by a few tenths of an eV in a glass. The core is frozen but for the hole."], "members": [{"member": "in a stack of monoclinic HfO₂(001) between TaC(001) electrodes", "note": "The electrode has drawn O outwards, so that the oxide's outer layers are rebuilt and have O vacancies of their own. At a gate the oxide's mean line has the screening of up to three holes, which the metal screens unevenly, so it's uncertain by a few tenths of an eV."}, {"member": "in a stack of monoclinic HfO₂(001) between TaN(001) electrodes", "note": "The electrode has drawn O outwards, so that the oxide's outer layers are rebuilt and have O vacancies of their own. At a gate the oxide's mean line has the screening of up to three holes, which the metal screens unevenly, so it's uncertain by a few tenths of an eV.", "r²SCAN": 531.67, "LAK": 531.7, "PBEsol": 531.68}, {"member": "in a stack of monoclinic HfO₂(001) between TiN(111) electrodes", "note": "At a gate the oxide's mean line has the screening of up to three holes, which the metal screens unevenly, so it's uncertain by a few tenths of an eV.", "r²SCAN": 531.49, "LAK": 531.45}, {"member": "in a stack of monoclinic HfO₂(001) between Ti₃AlC(001) electrodes", "note": "At a gate the oxide's mean line has the screening of up to three holes, which the metal screens unevenly, so it's uncertain by a few tenths of an eV.", "r²SCAN": 531.75, "LAK": 531.73, "PBEsol": 531.76}]}]}